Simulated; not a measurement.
{"formula": "La4Ti3O12", "space_group": "P-1", "property": "orbital make-up of the electronic states", "method": {"name": "r²SCAN, with Löwdin's projections of the states", "program": "our DFT code", "known_error": "In our tests on 61 crystals, our DFT code and VASP agreed within 0.05 eV on a centre and 1 point on a share nine times in ten, but another choice of orbitals often changes a share by 10 to 60% of itself, and typically moves a centre by 0.1 eV, or by 0.3 for an early metal's d and 0.7 for a metal's p."}, "notes": ["Our DFT code projects the states on free atoms' orbitals, made orthogonal by Löwdin's method, and our own script averages over energy, so counts and shares are approximate.", "A shell's centre is the mean energy of the middle 80% of its filled states, over all its element's atoms, and its marks are the means around their 10% and 90% points. Its count includes its share of the bonds, so a formally empty shell has one too.", "What a shell has below the lowest energy that is counted, as in the 2s bands of N, O and F, is left out, so its count can be short.", "Energies are from the valence-band top, and states are counted down to −12 eV. A shell may have gaps between its marks, so its centre is a mean and needn't be a level. Weight in a distant band can pull a mark far out, and the centre too.", "The shares of the highest filled and the lowest empty state are means over any states that are degenerate with them. Those within 0.3 eV can differ, since a flatter band nearby can outweigh that state.", "The rest of the states lies in shells that aren't named, such as most elements' outer s, or in no orbital, as between the atoms. Most metals' empty p shells aren't projected on, so their neighbours' counts and shares take in part of that weight.", "The d shell of La is wide enough to take in part of the neighbours' states, so its weight in the filled states can be too high.", "The f shell of La is empty in the free atom, so its count is mixed in from other states, and its weight in the filled states depends much on the projection.", "The remaining notes are on the crystal's structure and ground state.", "The gap in r²SCAN is typically 20 to 30% too narrow, by our tests."], "caution": "The crystal's structure or ground state is in some doubt; see the notes after the results.", "values": {"filled_shells": {"La 5d": {"electrons_per_atom": 1.1, "centre_eV": -2.5, "lower_mark_eV": -3.8, "upper_mark_eV": -1.0}, "La 4f": {"electrons_per_atom": 0.2, "centre_eV": -1.51, "lower_mark_eV": -3.1, "upper_mark_eV": -0.4}, "Ti 3d": {"electrons_per_atom": 1.9, "centre_eV": -3.05, "lower_mark_eV": -4.1, "upper_mark_eV": -1.5}, "O 2p": {"electrons_per_atom": 4.8, "centre_eV": -2.01, "lower_mark_eV": -3.8, "upper_mark_eV": -0.5}}, "shares_within_0.3_eV_of_the_valence_band_top_percent": {"O 2p": 92, "La 5d": 2, "La 4f": 2, "Ti 3d": 1, "the rest": 3}, "shares_within_0.3_eV_of_the_conduction_band_bottom_percent": {"Ti 3d": 91, "O 2p": 5, "La 5d": 2, "La 4f": 2, "the rest": 1}, "shares_of_the_highest_filled_state_percent": {"O 2p": 95, "La 4f": 1, "La 5d": 1, "the rest": 3}, "shares_of_the_lowest_empty_state_percent": {"Ti 3d": 95, "O 2p": 2, "La 5d": 2, "La 4f": 1}}, "structure": {"cell": {"a": 5.537, "b": 5.646, "c": 7.913, "alpha": 91.42, "beta": 90.72, "gamma": 90.51}, "sites": [["La", "2i", 0.0113, 0.5392, 0.2678], ["La", "2i", 0.4891, 0.069, 0.2729], ["Ti", "1a", 0, 0, 0], ["Ti", "1b", 0, 0, 0.5], ["Ti", "1e", 0.5, 0.5, 0], ["O", "2i", 0.0777, 0.0104, 0.7569], ["O", "2i", 0.176, 0.2864, 0.4653], ["O", "2i", 0.2194, 0.2765, 0.0457], ["O", "2i", 0.2731, 0.7849, 0.0469], ["O", "2i", 0.2837, 0.8242, 0.4575], ["O", "2i", 0.412, 0.5158, 0.7732]], "relaxed_in": "r²SCAN", "starting_structure": "a calculated one from the Materials Project"}, "ground_state": {"method": "r²SCAN", "program": "our DFT code", "energy_above_hull_meV_per_atom": 84, "magnetic_order": "none"}, "notes_on_the_results": {"notes": ["The remaining notes are on the crystal's structure and ground state.", "Another structure of this formula, a measured one (COD 1526720) in space group R-3, lies 75 meV per atom below the crystal."]}, "run_times": {"this_property": ["Our DFT code, r²SCAN single point with density of states (19 atoms, 100 k-points, 700-point k-mesh for the density of states): 56 s on 16 vCPUs (AMD EPYC)."]}}